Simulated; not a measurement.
{"film": "amorphous Ga–Zn oxide (Ga:Zn = 5:1)", "defect": "one added H", "method": "Plane-wave PAW DFT in VASP 6.6.1, with the potentials In_d, Ga_d_GW, Zn, O and H, at 450 eV, in a periodic amorphous cell of about 72 metal atoms, made self-consistent at the one k-point (¼, ¼, ¼). Each run begins with a rough one in PBEsol, which in a charged cell gives a BRMIX warning, as it starts from neutral atoms. Every run is a single point at a structure that r²SCAN relaxed in our DFT code, in a cell that a learned potential had quenched. A defect's structure is a minimum from a search about one site. It needn't be the lowest there, nor its charge the stable one. The cell has one defect for about 100 O, and a uniform background cancels any charge. Its O are matched to the perfect film's by the least movement, which also names any vacant site, and a distance from the defect is from the nearest of that site and its H. r²SCAN and LAK are meta-GGAs, and HSE06 is a screened hybrid. A quadrupole coupling, as NMR sees it, is C_Q = eQV_zz/h, where V_zz is the largest principal value in size of the electric field gradient at the nucleus, with the atoms at rest and no spin. η is that tensor's asymmetry, from 0 to 1, and near 1 the sign of C_Q means little. Q is 2.85783 for ²H, −25.58 for ¹⁷O, 772 for ¹¹⁵In, 107 for ⁷¹Ga and 122 for ⁶⁷Zn, in mb (Pyykkö, Mol. Phys. 116, 1328, 2018), the last good to 8%. The cores are frozen, so their polarisation is left out. The atoms described are any H, any hydroxyl's O, the nearest metal to any H on metal and, where electrons are trapped, the nearby metal or pair of metals whose spheres gain most s electrons in r²SCAN. Beside an H, those must also match the metals that hold the electrons in our DFT code. If that leaves no O or no metal, the most changed one is added, which is that within 4 Å whose 1s level the defect moves most, up or down. In, Ga and Zn count as bonded to O within 2.65, 2.35 and 2.5 Å, and to H within 2.45, 2.2 and 2.25, and H to O within 1.3.", "film's_making": "The film is modelled by 8 cubic, periodic and stoichiometric cells of 174 atoms, with no surface and no hydrogen of their own. A learned potential cooled each from a melt, at 10 K/ps from 1,900 to 700 K, at no pressure. r²SCAN relaxed the cells to zero pressure, though a cube keeps a shear stress of about 1 GPa, and aged them: it put a vacancy (neutral, and +2) or a proton at each O, or a hydride beside each metal atom, relaxed, undid that and relaxed again, and kept any form that was over 0.04 eV lower with no O–O or metal–metal bond. A wider search can still find lower ones. A sputtered or ALD film isn't made so, and its structure may differ.", "known_errors": "Against PySCF's r²SCAN with all electrons in 11 small molecules, the gradients at In, Ga and Zn were on average 10 to 12% too small with the usual potentials, and 2 to 4% with semicore ones, which free the next s and p shells. With either they were about 4% too small at O, and 3% too large at H. In four cells of amorphous InGaZnO₄, semicore potentials raised In's by 10%, Ga's by 9% and Zn's by 4%. No value here is corrected for that. In five defects' cells with the usual potentials, a cutoff of 600 eV or four k-points moved an element's in r²SCAN by under 1% on average. No larger cell was tried, and no second code has repeated a film.", "lab_check": "Against seven measured couplings of Zn, Ga and O in crystalline oxides and hydroxides, r²SCAN's median miss was 20%, which misses our bar of 15%, LAK's 20% and HSE06's 18%. r²SCAN's were 20 to 26% too small at three Ga, 43% at the one Zn, and up to 17% too large at three O. With semicore potentials, which we tried afterwards, its median miss was 18%. We found none at In or H, or in a film.", "series": "Quadrupole couplings: added H atoms in amorphous Ga–Zn oxide (Ga:Zn = 5:1)", "cell": {"name": "cell 6, site 113", "atoms_with_no_defect": "Ga60 Zn12 O102", "side_Å": 12.78, "film's_density_g/cm³": 5.2}, "charge": "−1", "hydrogen_is": "H on metal", "atoms_within_4_Å_of_the_defect_or_described_below,_by_their_numbers_in_this_cell,_xyz_in_Å": "H 174: 0.00 0.00 0.00; Ga 27: 1.06 0.52 1.11; Ga 0: -0.34 -1.12 -2.02; O 128: -1.71 0.05 -1.72; O 73: 1.54 -1.29 1.47; O 159: -0.24 1.65 1.99; O 96: 2.16 1.47 -0.10; O 113: 1.46 -0.84 -2.02; Ga 56: -2.30 1.43 -0.67; O 77: -0.85 2.62 -0.55; O 104: -0.73 -2.61 -1.03; Ga 54: 2.09 0.89 -1.84; Zn 65: -0.13 -2.14 2.13; O 110: -1.83 -1.06 2.24; Ga 33: -1.44 0.60 2.91; O 79: 0.92 1.82 -2.88; O 170: -3.49 0.92 0.66; O 166: 2.33 1.14 2.65; Ga 5: 3.05 -2.07 0.80; Ga 57: 0.08 3.24 -2.06; Ga 14: 0.67 -3.75 -0.58", "about_this_form": ["This form came from a search for H on metal, which usually isn't the lowest at this charge: in r²SCAN a hydroxyl beside a metal–metal bond is often lower."], "nuclei": [{"nucleus": "²H of atom 174", "is": "an H on metal", "neighbours_(and_how_many_O_each_metal_has)": "Ga at 1.62 Å (4 O); nearest O at 2.43 and 2.50 Å", "C_Q_MHz": {"r²SCAN": 0.065, "LAK": 0.068, "HSE06": 0.066}, "η": {"r²SCAN": 0.07, "LAK": 0.07, "HSE06": 0.07}}, {"nucleus": "¹⁷O of atom 73", "is": "the most changed O within 4 Å", "neighbours_(and_how_many_O_each_metal_has)": "Ga at 1.83 Å (4 O), Ga at 1.91 Å (4 O), Zn at 1.99 Å (4 O)", "from_the_defect_Å": 2.49, "in_the_perfect_film": "Ga at 1.83 Å (4 O), Ga at 1.88 Å (4 O), Zn at 2.04 Å (4 O)", "moved_from_there_Å": 0.28, "in_the_perfect_film_in_r²SCAN": {"C_Q_MHz": 5.77, "η": 0.61}, "C_Q_MHz": {"r²SCAN": 6.08, "LAK": 5.71, "HSE06": 6.28}, "η": {"r²SCAN": 0.73, "LAK": 0.76, "HSE06": 0.73}}, {"nucleus": "⁷¹Ga of atom 27", "is": "the nearest metal to an H on metal", "neighbours": "O at 1.89, 1.91, 1.93 and 2.09 Å; H at 1.62 Å; nearest metal Ga at 3.08 Å", "from_the_defect_Å": 1.62, "in_the_perfect_film": "O at 1.83, 1.84, 1.86 and 1.87 Å; nearest metal Zn at 3.04 Å", "moved_from_there_Å": 0.43, "in_the_perfect_film_in_r²SCAN": {"C_Q_MHz": -11.8, "η": 0.47}, "C_Q_MHz": {"r²SCAN": 12.3, "LAK": 12.3, "HSE06": 12.6}, "η": {"r²SCAN": 0.91, "LAK": 0.92, "HSE06": 0.91}}], "other_atoms_within_4_Å": {"columns": "the atom (and its neighbours), its distance from the defect in Å, C_Q in MHz in the perfect film in r²SCAN, the same here in r²SCAN, LAK and HSE06, and η here in r²SCAN", "rows": ["Ga 0 (4 O) 2.33 11.9 -10.8 -11.0 -11.4 0.99", "O 128 (Ga3) 2.43 5.91 5.50 5.11 5.73 0.74", "O 159 (Ga2Zn) 2.59 5.55 5.30 5.11 5.37 0.47", "O 96 (Ga3) 2.62 6.07 5.40 5.05 5.62 0.13", "O 113 (Ga3) 2.63 4.39 4.52 4.19 4.72 0.45", "Ga 56 (4 O) 2.79 13.6 12.4 12.4 12.8 0.82", "O 77 (Ga3) 2.81 5.66 5.71 5.43 5.83 0.17", "O 104 (Ga3) 2.90 5.78 6.09 5.70 6.31 0.41", "Ga 54 (4 O) 2.92 -14.0 -11.6 -11.6 -12.0 0.71", "Zn 65 (4 O) 3.02 15.9 11.4 11.5 11.6 0.94", "O 110 (Ga2Zn) 3.08 6.24 6.40 6.07 6.56 0.07", "Ga 33 (4 O) 3.30 -13.5 -14.2 -14.2 -14.7 0.78", "O 79 (Ga2Zn) 3.53 5.77 5.62 5.23 5.84 0.37", "O 170 (Ga2Zn) 3.67 5.10 5.15 4.92 5.28 0.86", "O 166 (Ga3) 3.71 6.17 6.13 5.82 6.29 0.54", "Ga 5 (4 O) 3.78 -15.4 -17.4 -17.4 -18.1 0.79", "Ga 57 (4 O) 3.84 16.2 16.0 16.0 16.4 0.46", "Ga 14 (4 O) 3.85 26.4 25.7 25.6 26.3 0.67"]}, "run_times": ["r²SCAN ground state, with core levels and field gradients, in VASP, 2 runs (174 to 175 atoms): 408 to 524 s each on 16 vCPUs (AMD EPYC).", "LAK ground state, with core levels and field gradients, in VASP (175 atoms): 788 s on 16 vCPUs (AMD EPYC).", "HSE06 ground state, with core levels and field gradients, in VASP (175 atoms): 3,632 s on 16 vCPUs (Intel Xeon)."]}